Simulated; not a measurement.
{"formula": "K3LuP2", "space_group": "Ibam", "property": "Bader charges", "method": {"name": "r²SCAN+rVV10, with Bader's analysis of the density", "program": "our DFT code", "known_error": "In our tests on over 100 crystals, our DFT code's and VASP's mean charges of an element differed by 0.01 e in the median, and by about 0.3 e at most, in perchlorates, where our DFT code's match a calculation with all the electrons."}, "notes": ["A Bader charge is not an oxidation state: in a salt it's usually smaller, and in an alloy it also counts how the atoms share the space.", "Our own script averages the atoms' charges, and gives any maximum of the density on a bond between two like atoms of a non-metal or metalloid to those atoms.", "The remaining notes are on the crystal's structure and ground state.", "The gap in r²SCAN+rVV10 is typically 20 to 30% too narrow, by our tests."], "structure": {"cell": {"a": 7.707, "b": 14.778, "c": 6.886}, "sites": [["K", "4a", 0, 0, 0.25], ["K", "8j", 0.2102, 0.3088, 0], ["Lu", "4b", 0.5, 0, 0.25], ["P", "8j", 0.1907, 0.5972, 0]], "relaxed_in": "r²SCAN+rVV10", "starting_structure": "a calculated one from the Open Quantum Materials Database"}, "values": {"mean_charges_e": {"K": 0.75, "Lu": 1.67, "P": -1.96}, "mean_basin_volumes_Å3": {"K": 25.5, "Lu": 17.1, "P": 50.8}}, "ground_state": {"method": "r²SCAN+rVV10", "program": "our DFT code", "energy_above_hull_meV_per_atom": 21, "magnetic_order": "none"}, "run_times": {"this_property": ["Our DFT code, r²SCAN+rVV10 single point with Bader charges (12 atoms, 96 k-points): 53 s on 4 vCPUs (Intel Xeon)."]}}